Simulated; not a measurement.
{"formula": "LaAg2IrO6", "space_group": "P2_1/c", "property": "altermagnetism and spin splitting", "method": {"name": "r²SCAN", "program": "dft", "known_error": "Its classing of a given order agreed with a second analysis for all 137 antiferromagnets in our tests, so it is as sure as the calculated order and structure."}, "notes": ["These values belong to the calculated collinear order, which may well not be the real one, and another order would have others.", "The values leave out spin–orbit coupling.", "The remaining notes are on the crystal's structure and ground state.", "Without a U, r²SCAN can turn an insulating oxide or halide with moments into a metal.", "The magnetic orders were compared without spin–orbit coupling, which is strong on Ir, and can change which is lowest.", "r²SCAN can give a metal moments that are too large, or that the real one lacks, and can choose the wrong order."], "values": {"is_altermagnet": false, "largest_spin_moment_within_a_sphere_μB": 0.65, "best_other_order_less_best_altermagnet_meV_per_magnetic_atom": -7.1}, "structure": {"cell": {"a": 5.739, "b": 5.719, "c": 9.986, "beta": 124.67}, "sites": [["Ag", "4e", 0.2374, 0.0216, 0.7443], ["La", "2a", 0, 0, 0], ["Ir", "2d", 0.5, 0, 0.5], ["O", "4e", 0.1891, 0.071, 0.2809], ["O", "4e", 0.2449, 0.6474, 0.0377], ["O", "4e", 0.4263, 0.2123, 0.0644]], "relaxed_in": "r²SCAN", "starting_structure": "a calculated one from the Alexandria database"}, "ground_state": {"method": "r²SCAN", "program": "dft", "energy_above_hull_meV_per_atom": 89, "magnetic_order": "antiferromagnetic"}, "notes_on_the_results": {"notes": ["In the calculated order, spins are parallel out to 5.72 Å, and opposed in 1/3 of the Ir–Ir pairs at 5.75 Å and in all at 5.78 Å. The real crystal's pattern can be another.", "It isn't an altermagnet, since a translation takes one spin's atoms to the other's, which makes the two spins' bands the same at every k-point. Of the orders that were searched, the best altermagnet lies 7.1 meV per Ir higher. That compares the best order of each sort on the structure and k-points of the search's rougher runs, and so leaves out what each gains by relaxing."]}}